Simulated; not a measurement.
{"formula": "Y2Si2O7", "space_group": "C2/m", "property": "point defect", "of": {"defect": "interstitial H"}, "method": {"name": "DD-RSH-CAM supercell at one k-point, with the atoms held where r²SCAN left them after a search in PBEsol, and corrected for its size", "program": "VASP 6.6.1, with our DFT code for the band gap and the permittivities, and pydefect 0.10.1 for the correction", "known_error": "Hydrogen's levels were 0.13 eV from measured ones on average in eight semiconductors, though in wide gaps it came out deep where a shallow state is also seen."}, "notes": ["Charges from +1 to −1 were calculated, in a supercell of 66 atoms whose images lie 9.5 Å apart. There, at one mean-value k-point, away from Γ, VASP relaxed eleven defect structures with PBEsol, and then, with r²SCAN, the best at each charge that the defect held. A relaxation stops, often at its first step in the second functional, once it is predicted to gain under 4 meV more in the first or 8 meV in the second, and that gain is counted. One that runs out of steps may have up to 50 meV left. The size correction (after Kumagai and Oba) uses a static permittivity of 8.1 to 9.4 by axis.", "Only its likeliest places were calculated, so a lower one may have been missed. Only the nearest neighbours are listed, so longer bonds may be left out.", "In our tests on nine oxides of Zn, Cd or main-group metals, DD-RSH-CAM's gap was always wider than the measured one, by 0.7 eV on average. So this gap may be too wide, and levels may lie nearer one edge or both than is given.", "The remaining notes are on the crystal's structure and ground state.", "The gap in r²SCAN is typically 20 to 30% too narrow, by our tests."], "values": {"host_band_gap_eV": 8.63, "stable_charges": [1, -1], "transition_levels": [{"charges": "+1/-1", "above_valence_band_eV": 5.8, "below_conduction_band_eV": 2.83}]}, "structure": {"cell": {"a": 6.884, "b": 8.992, "c": 4.732, "beta": 101.8}, "sites": [["Y", "4g", 0, 0.3065, 0], ["Si", "4i", 0.2179, 0, 0.4128], ["O", "2c", 0, 0, 0.5], ["O", "4i", 0.3798, 0, 0.7144], ["O", "8j", 0.2357, 0.1489, 0.2224]], "relaxed_in": "r²SCAN", "starting_structure": "a measured one from the Crystallography Open Database"}, "ground_state": {"method": "r²SCAN", "program": "our DFT code", "energy_above_hull_meV_per_atom": 0, "magnetic_order": "none"}, "notes_on_the_results": {"notes": ["VASP then ran DD-RSH-CAM on three of the defect's structures and on the perfect cell, with the atoms held. Those are the states that were stable in r²SCAN or might become so, and the hybrid hasn't tested any other charge. The valence-band top is the perfect cell's highest level, moved by r²SCAN's step from its k-point to the true top, and the gap of 8.6 eV is DD-RSH-CAM's by our DFT code. DD-RSH-CAM's share of exact exchange falls from 100% at short range to 33% at long range, which is the inverse of the crystal's electronic permittivity, and is half way between at 0.3 Å.", "As the Fermi level rises through the gap, the defect's charge goes from +1 to −1. (+1/−1) lies 5.80 eV above the valence-band top and 2.83 eV below the conduction-band bottom. It takes more than one electron at once (negative U), and there the charge 0 lies 1.16 eV higher.", "Counting from the valence-band top, the study from r²SCAN's energies, in HSE06's gap of 6.6 eV, has (+1/−1) at 4.22 eV. That puts (+1/−1) 2.38 eV below HSE06's conduction-band bottom.", "At a charge of +1, it has 1 O at 1.07 Å. At a charge of −1, it has 2 Y at 2.18 Å and 5 O at 2.50 to 2.57 Å."]}, "run_times": {"this_property": ["Our DFT code, r²SCAN DFPT permittivity and Born charges with their ground state (11 atoms, 75 k-points, 75-point k-mesh for the density and further k-points of its own for the field's response): 7 s on 16 vCPUs (AMD EPYC).", "Our DFT code, RPA@r²SCAN dielectric matrix at one q-point with its ground state (11 atoms, 3 k-points, 1,287 empty bands, 150 eV screening cutoff): 9 s on 16 vCPUs (AMD EPYC).", "Our DFT code, DD-RSH-CAM single point (11 atoms, 36 k-points): 20 s on 16 vCPUs (AMD EPYC).", "Our DFT code, DD-RSH-CAM's screened stand-in single point with band energies (11 atoms, 36 k-points, bands at 2 k-points): 28 s on 16 vCPUs (AMD EPYC).", "Our DFT code, r²SCAN single point (11 atoms, 75 k-points): 4 s on 4 vCPUs (AMD EPYC).", "Our DFT code, HSE06 single point with band energies (11 atoms, 36 k-points, bands at 2 k-points): 18 s on 16 vCPUs (AMD EPYC).", "Our DFT code, r²SCAN single point with band energies (11 atoms, 150 k-points, bands at 4 k-points): 4 s on 4 vCPUs (AMD EPYC).", "Our DFT code, r²SCAN DFPT Γ-point phonons, permittivity and Born charges with their ground state (11 atoms, 75 k-points, 75-point k-mesh for the density and further k-points of its own for the field's response): 20 s on 16 vCPUs (AMD EPYC).", "pydefect, finite-size charge corrections, 13 runs: 2 to 3 s each on 4 vCPUs (AMD EPYC), summing to 32 s.", "Its runs, timed or not, include those on the perfect crystal, and the semilocal search for the defect's structures."]}}